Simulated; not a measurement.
{"material": "amorphous Ti₀.₆Si₀.₄O₂ on GaN", "family": "amorphous insulators on GaN and silicon carbide", "design": {"channel": "GaN", "host": "Ti", "guest": "Si", "share": 0.4, "nitrogen": 0}, "what": "one periodic stack of amorphous Ti₀.₆Si₀.₄O₂ and GaN(0001), with two interfaces", "formula": "Ga120Ti23H18N120O85Si15", "method": "Quenched from the melt with the learned potential PET-MAD, and partly relaxed in r²SCAN with the channel's inner planes held. The barriers use this stack's line-up, HSE06 edges for the channel, and dielectric-dependent PBE0 edges for the vibrating glass. The channel is two mirrored halves, whose backs are capped with hydrogen and face each other across a gap.", "check_against_measurements": {"summary": "Barriers for holes were compared with 18 photoemission values from three groups, mostly of simple oxides on GaN. A change of insulator within one group's values was 0.63 eV off, against 1.03 eV for predicting no change, but among the metal oxides alone it was hardly better than predicting no change. Barriers for electrons failed the same check (1.6 eV off, no better than no change), and oxynitrides, the interface's own dipole and the other properties are unchecked.", "properties": {"barrier for holes": {"bar": "missed, with an error in a change of 0.63 eV, where 0.5 was allowed and predicting no change gives 1.03", "least_change_taken_as_resolved": "0.65 eV"}}, "failed": {"barrier for electrons": "an error in a change of 1.63 eV, against a bar of 0.50 and 1.60 for predicting no change"}}, "known_limit": "Against 12 measured cases on GaN and SiC, ten of this method's conduction edges were within about 0.8 eV, as often high as low. MgO's was about 3 eV too low, and that of an oxide of Al and Ti 1.5 eV too high. So a change in the barrier for electrons between insulators was no better than predicting none.", "caveats": ["By our own rule, a cell is partly crystallised if its cations' strongest Bragg peak is over half a perfect crystal's. Glassy ones have 0.15 to 0.4 of it, and some lie between.", "The hybrid's gaps of these glasses can miss those of real films by about 2 eV either way. Silica's is 9.9 eV against a measured 8.9 (Afanas'ev and Stesmans, 2000), and MgO's barriers on GaN are 2.3 eV for holes and 0.1 for electrons, against a measured 1.2 and 2.8 (Supardan and colleagues, 2019)."], "against_photoemission": "This very pair wasn't compared. In the check's TiO₂ on GaN, the insulator's conduction edge over the channel's valence edge is 0.53 eV above one group's measured value, and the barrier for holes is 0.34 eV above one group's measured value. This design may miss by another amount.", "quench_ps": 13.8, "partly_crystallised": false, "strongest_bragg_peak_of_the_cations": 0.265, "barriers_ev": {"electrons": 1.214, "holes": 1.751}, "r2scan_gap_at_one_k_point_ev": 1.956, "largest_force_left_ev_angstrom": 0.104, "structure_from_learned_potential": {"lattice_angstrom": [[9.567, 5.524, 0.0], [-9.567, 5.524, 0.0], [0.0, 0.0, 47.508]], "sites_fractional": [["Ga", 0.9949, 0.4998, 0.5914], ["Ga", 0.165, 0.8308, 0.5902], ["Ga", 0.0084, 0.9994, 0.5916], ["Ga", 0.1659, 0.3323, 0.5914], ["Ga", 0.3342, 0.6646, 0.5901], ["Ga", 0.3351, 0.1663, 0.5894], ["Ga", 0.4977, 0.4974, 0.589], ["Ga", 0.6646, 0.8299, 0.5902], ["Ga", 0.4953, 0.9964, 0.5904], ["Ga", 0.6682, 0.3355, 0.5884], ["Ga", 0.8337, 0.6725, 0.5917], ["Ga", 0.8286, 0.1609, 0.5913], ["N", 0.1649, 0.6624, 0.5776], ["N", 0.3315, 0.9984, 0.5766], ["N", 0.1695, 0.1688, 0.5768], ["N", 0.3314, 0.4973, 0.5766], ["N", 0.5004, 0.8327, 0.5763], ["N", 0.5013, 0.333, 0.5758], ["N", 0.664, 0.6645, 0.5768], ["N", 0.8374, 0.9969, 0.5783], ["N", 0.6634, 0.1656, 0.5772], ["N", 0.8313, 0.5046, 0.5767], ["N", 0.001, 0.8319, 0.5765], ["N", 0.995, 0.3308, 0.5785], ["Ga", 0.1664, 0.666, 0.5364], ["Ga", 0.3331, 0.9997, 0.5358], ["Ga", 0.1669, 0.167, 0.5361], ["Ga", 0.3328, 0.4994, 0.5359], ["Ga", 0.5001, 0.8331, 0.5358], ["Ga", 0.5001, 0.3332, 0.5353], ["Ga", 0.6668, 0.6665, 0.5359], ["Ga", 0.8344, 0.9995, 0.5367], ["Ga", 0.6661, 0.1661, 0.536], ["Ga", 0.8334, 0.5015, 0.5359], ["Ga", 0.0001, 0.8332, 0.536], ["Ga", 0.9994, 0.3331, 0.5368], ["N", 0.0, 0.5, 0.5224], ["N", 0.1667, 0.8333, 0.5224], ["N", 0.0, 0.0, 0.5224], ["N", 0.1667, 0.3333, 0.5224], ["N", 0.3333, 0.6667, 0.5224], ["N", 0.3333, 0.1667, 0.5224], ["N", 0.5, 0.5, 0.5224], ["N", 0.6667, 0.8333, 0.5224], ["N", 0.5, 0.0, 0.5224], ["N", 0.6667, 0.3333, 0.5224], ["N", 0.8333, 0.6667, 0.5224], ["N", 0.8333, 0.1667, 0.5224], ["Ga", 0.0, 0.5, 0.4812], ["Ga", 0.1667, 0.8333, 0.4812], ["Ga", 0.0, 0.0, 0.4812], ["Ga", 0.1667, 0.3333, 0.4812], ["Ga", 0.3333, 0.6667, 0.4812], ["Ga", 0.3333, 0.1667, 0.4812], ["Ga", 0.5, 0.5, 0.4812], ["Ga", 0.6667, 0.8333, 0.4812], ["Ga", 0.5, 0.0, 0.4812], ["Ga", 0.6667, 0.3333, 0.4812], ["Ga", 0.8333, 0.6667, 0.4812], ["Ga", 0.8333, 0.1667, 0.4812], ["N", 0.1667, 0.6667, 0.4678], ["N", 0.3333, 1.0, 0.4678], ["N", 0.1667, 0.1667, 0.4678], ["N", 0.3333, 0.5, 0.4678], ["N", 0.5, 0.8333, 0.4678], ["N", 0.5, 0.3333, 0.4678], ["N", 0.6667, 0.6667, 0.4678], ["N", 0.8333, 1.0, 0.4678], ["N", 0.6667, 0.1667, 0.4678], ["N", 0.8333, 0.5, 0.4678], ["N", 0.0, 0.8333, 0.4678], ["N", 1.0, 0.3333, 0.4678], ["Ga", 0.1667, 0.6667, 0.4266], ["Ga", 0.3333, 1.0, 0.4266], ["Ga", 0.1667, 0.1667, 0.4266], ["Ga", 0.3333, 0.5, 0.4266], ["Ga", 0.5, 0.8333, 0.4266], ["Ga", 0.5, 0.3333, 0.4266], ["Ga", 0.6667, 0.6667, 0.4266], ["Ga", 0.8333, 1.0, 0.4266], ["Ga", 0.6667, 0.1667, 0.4266], ["Ga", 0.8333, 0.5, 0.4266], ["Ga", 0.0, 0.8333, 0.4266], ["Ga", 1.0, 0.3333, 0.4266], ["N", 0.0, 0.5, 0.4131], ["N", 0.1667, 0.8333, 0.4131], ["N", 0.0, 0.0, 0.4131], ["N", 0.1667, 0.3333, 0.4131], ["N", 0.3333, 0.6667, 0.4131], ["N", 0.3333, 0.1667, 0.4131], ["N", 0.5, 0.5, 0.4131], ["N", 0.6667, 0.8333, 0.4131], ["N", 0.5, 0.0, 0.4131], ["N", 0.6667, 0.3333, 0.4131], ["N", 0.8333, 0.6667, 0.4131], ["N", 0.8333, 0.1667, 0.4131], ["Ga", 0.0, 0.5, 0.3719], ["Ga", 0.1667, 0.8333, 0.3719], ["Ga", 0.0, 0.0, 0.3719], ["Ga", 0.1667, 0.3333, 0.3719], ["Ga", 0.3333, 0.6667, 0.3719], ["Ga", 0.3333, 0.1667, 0.3719], ["Ga", 0.5, 0.5, 0.3719], ["Ga", 0.6667, 0.8333, 0.3719], ["Ga", 0.5, 0.0, 0.3719], ["Ga", 0.6667, 0.3333, 0.3719], ["Ga", 0.8333, 0.6667, 0.3719], ["Ga", 0.8333, 0.1667, 0.3719], ["N", 0.1667, 0.6667, 0.3584], ["N", 0.3333, 1.0, 0.3584], ["N", 0.1667, 0.1667, 0.3584], ["N", 0.3333, 0.5, 0.3584], ["N", 0.5, 0.8333, 0.3584], ["N", 0.5, 0.3333, 0.3584], ["N", 0.6667, 0.6667, 0.3584], ["N", 0.8333, 1.0, 0.3584], ["N", 0.6667, 0.1667, 0.3584], ["N", 0.8333, 0.5, 0.3584], ["N", 0.0, 0.8333, 0.3584], ["N", 1.0, 0.3333, 0.3584], ["H", 0.3333, 1.0, 0.337], ["H", 0.1667, 0.1667, 0.337], ["H", 0.3333, 0.5, 0.337], ["H", 0.5, 0.8333, 0.337], ["H", 0.6667, 0.6667, 0.337], ["H", 0.6667, 0.1667, 0.337], ["H", 0.8333, 0.5, 0.337], ["H", 0.0, 0.8333, 0.337], ["H", 1.0, 0.3333, 0.337], ["Ga", 0.999, 0.4957, 0.0008], ["Ga", 0.1746, 0.831, 0.9999], ["Ga", 0.0024, 0.9988, 0.0064], ["Ga", 0.168, 0.3329, 1.0], ["Ga", 0.3316, 0.6622, 0.0008], ["Ga", 0.3369, 0.1653, 0.0003], ["Ga", 0.503, 0.4995, 0.9989], ["Ga", 0.6641, 0.8326, 0.9991], ["Ga", 0.5003, 0.0003, 0.001], ["Ga", 0.6682, 0.3336, 0.0009], ["Ga", 0.8323, 0.6632, 0.9994], ["Ga", 0.8334, 0.1652, 0.0004], ["N", 0.1637, 0.6611, 0.0145], ["N", 0.3342, 0.9996, 0.0146], ["N", 0.1697, 0.1659, 0.0133], ["N", 0.3359, 0.4965, 0.0131], ["N", 0.4989, 0.8327, 0.0135], ["N", 0.5011, 0.333, 0.0141], ["N", 0.6685, 0.6699, 0.0131], ["N", 0.8346, 0.9988, 0.0134], ["N", 0.6708, 0.1679, 0.0139], ["N", 0.8341, 0.4989, 0.0141], ["N", 0.003, 0.8306, 0.0119], ["N", 0.9998, 0.3283, 0.0143], ["Ga", 0.1662, 0.6656, 0.0549], ["Ga", 0.3336, 0.0001, 0.055], ["Ga", 0.169, 0.1685, 0.0552], ["Ga", 0.3344, 0.4997, 0.0543], ["Ga", 0.4997, 0.8332, 0.0545], ["Ga", 0.5005, 0.3338, 0.0546], ["Ga", 0.6666, 0.667, 0.0541], ["Ga", 0.8318, 0.9998, 0.0552], ["Ga", 0.6673, 0.1674, 0.0549], ["Ga", 0.8335, 0.4995, 0.0547], ["Ga", 0.0004, 0.8308, 0.0548], ["Ga", 0.9999, 0.3328, 0.0548], ["N", 0.0, 0.5, 0.0681], ["N", 0.1667, 0.8333, 0.0681], ["N", 0.0, 0.0, 0.0681], ["N", 0.1667, 0.3333, 0.0681], ["N", 0.3333, 0.6667, 0.0681], ["N", 0.3333, 0.1667, 0.0681], ["N", 0.5, 0.5, 0.0681], ["N", 0.6667, 0.8333, 0.0681], ["N", 0.5, 0.0, 0.0681], ["N", 0.6667, 0.3333, 0.0681], ["N", 0.8333, 0.6667, 0.0681], ["N", 0.8333, 0.1667, 0.0681], ["Ga", 0.0, 0.5, 0.1093], ["Ga", 0.1667, 0.8333, 0.1093], ["Ga", 0.0, 0.0, 0.1093], ["Ga", 0.1667, 0.3333, 0.1093], ["Ga", 0.3333, 0.6667, 0.1093], ["Ga", 0.3333, 0.1667, 0.1093], ["Ga", 0.5, 0.5, 0.1093], ["Ga", 0.6667, 0.8333, 0.1093], ["Ga", 0.5, 0.0, 0.1093], ["Ga", 0.6667, 0.3333, 0.1093], ["Ga", 0.8333, 0.6667, 0.1093], ["Ga", 0.8333, 0.1667, 0.1093], ["N", 0.1667, 0.6667, 0.1228], ["N", 0.3333, 1.0, 0.1228], ["N", 0.1667, 0.1667, 0.1228], ["N", 0.3333, 0.5, 0.1228], ["N", 0.5, 0.8333, 0.1228], ["N", 0.5, 0.3333, 0.1228], ["N", 0.6667, 0.6667, 0.1228], ["N", 0.8333, 1.0, 0.1228], ["N", 0.6667, 0.1667, 0.1228], ["N", 0.8333, 0.5, 0.1228], ["N", 0.0, 0.8333, 0.1228], ["N", 1.0, 0.3333, 0.1228], ["Ga", 0.1667, 0.6667, 0.164], ["Ga", 0.3333, 1.0, 0.164], ["Ga", 0.1667, 0.1667, 0.164], ["Ga", 0.3333, 0.5, 0.164], ["Ga", 0.5, 0.8333, 0.164], ["Ga", 0.5, 0.3333, 0.164], ["Ga", 0.6667, 0.6667, 0.164], ["Ga", 0.8333, 1.0, 0.164], ["Ga", 0.6667, 0.1667, 0.164], ["Ga", 0.8333, 0.5, 0.164], ["Ga", 0.0, 0.8333, 0.164], ["Ga", 1.0, 0.3333, 0.164], ["N", 0.0, 0.5, 0.1775], ["N", 0.1667, 0.8333, 0.1775], ["N", 0.0, 0.0, 0.1775], ["N", 0.1667, 0.3333, 0.1775], ["N", 0.3333, 0.6667, 0.1775], ["N", 0.3333, 0.1667, 0.1775], ["N", 0.5, 0.5, 0.1775], ["N", 0.6667, 0.8333, 0.1775], ["N", 0.5, 0.0, 0.1775], ["N", 0.6667, 0.3333, 0.1775], ["N", 0.8333, 0.6667, 0.1775], ["N", 0.8333, 0.1667, 0.1775], ["Ga", 0.0, 0.5, 0.2187], ["Ga", 0.1667, 0.8333, 0.2187], ["Ga", 0.0, 0.0, 0.2187], ["Ga", 0.1667, 0.3333, 0.2187], ["Ga", 0.3333, 0.6667, 0.2187], ["Ga", 0.3333, 0.1667, 0.2187], ["Ga", 0.5, 0.5, 0.2187], ["Ga", 0.6667, 0.8333, 0.2187], ["Ga", 0.5, 0.0, 0.2187], ["Ga", 0.6667, 0.3333, 0.2187], ["Ga", 0.8333, 0.6667, 0.2187], ["Ga", 0.8333, 0.1667, 0.2187], ["N", 0.1667, 0.6667, 0.2321], ["N", 0.3333, 1.0, 0.2321], ["N", 0.1667, 0.1667, 0.2321], ["N", 0.3333, 0.5, 0.2321], ["N", 0.5, 0.8333, 0.2321], ["N", 0.5, 0.3333, 0.2321], ["N", 0.6667, 0.6667, 0.2321], ["N", 0.8333, 1.0, 0.2321], ["N", 0.6667, 0.1667, 0.2321], ["N", 0.8333, 0.5, 0.2321], ["N", 0.0, 0.8333, 0.2321], ["N", 1.0, 0.3333, 0.2321], ["H", 0.3333, 1.0, 0.2536], ["H", 0.1667, 0.1667, 0.2536], ["H", 0.3333, 0.5, 0.2536], ["H", 0.5, 0.8333, 0.2536], ["H", 0.6667, 0.6667, 0.2536], ["H", 0.6667, 0.1667, 0.2536], ["H", 0.8333, 0.5, 0.2536], ["H", 0.0, 0.8333, 0.2536], ["H", 1.0, 0.3333, 0.2536], ["Ti", 0.7778, 0.8019, 0.6556], ["O", 0.6662, 0.3614, 0.6297], ["O", 0.3109, 0.6473, 0.9632], ["O", 0.3462, 0.6562, 0.6284], ["Ti", 0.2548, 0.8384, 0.8374], ["O", 0.0997, 0.4641, 0.7864], ["O", 0.0902, 0.0158, 0.739], ["O", 0.134, 0.3088, 0.9621], ["O", 0.8227, 0.1399, 0.8624], ["O", 0.784, 0.666, 0.8698], ["O", 0.9629, 0.557, 0.8804], ["Si", 0.1918, 0.3214, 0.6615], ["O", 0.0389, 0.9248, 0.6833], ["O", 0.0084, 0.3278, 0.9061], ["Ti", 0.4954, 0.1702, 0.945], ["O", 0.2953, 0.8187, 0.8742], ["Si", 0.0668, 0.085, 0.767], ["O", 0.8315, 0.3091, 0.6659], ["Ti", 0.3028, 0.8296, 0.6532], ["O", 0.5299, 0.0554, 0.964], ["O", 0.0706, 0.0132, 0.6278], ["O", 0.7943, 0.3039, 0.7624], ["O", 0.0332, 0.4138, 0.8432], ["Si", 0.7754, 0.6559, 0.7439], ["O", 0.4014, 0.2997, 0.8304], ["Si", 0.6713, 0.5028, 0.9492], ["O", 0.6337, 0.0555, 0.6818], ["O", 0.4915, 0.4687, 0.628], ["O", 0.9024, 0.0053, 0.7754], ["O", 0.6749, 0.4888, 0.9155], ["Ti", 0.8624, 0.1747, 0.6807], ["O", 0.0491, 0.2696, 0.6794], ["Si", 0.6945, 0.7119, 0.8503], ["O", 0.6033, 0.4397, 0.7967], ["O", 0.3518, 0.1667, 0.9618], ["Ti", 0.6527, 0.4407, 0.6979], ["O", 0.8619, 0.5854, 0.756], ["O", 0.6357, 0.5459, 0.7265], ["O", 0.6971, 0.2181, 0.8222], ["Ti", 0.2734, 0.1216, 0.8243], ["O", 0.6398, 0.8105, 0.6298], ["O", 0.3617, 0.7922, 0.7254], ["O", 0.9209, 0.5079, 0.8052], ["Ti", 0.0012, 0.324, 0.945], ["O", 0.1828, 0.6792, 0.6771], ["O", 0.1376, 0.2519, 0.7602], ["Ti", 0.74, 0.8803, 0.7935], ["O", 0.6513, 0.3464, 0.9607], ["O", 0.3395, 0.0012, 0.8185], ["O", 0.1831, 0.8375, 0.6284], ["Ti", 0.1814, 0.691, 0.714], ["O", 0.5518, 0.8009, 0.779], ["Si", 0.2724, 0.7455, 0.9451], ["O", 0.4001, 0.8434, 0.9242], ["O", 0.7115, 0.9938, 0.8165], ["Ti", 0.4872, 0.9673, 0.8963], ["O", 0.3879, 0.1871, 0.6273], ["Ti", 0.2412, 0.4315, 0.7703], ["Ti", 0.5325, 0.9173, 0.7108], ["Si", 0.7211, 0.2128, 0.7333], ["O", 0.206, 0.0786, 0.8599], ["O", 0.677, 0.3148, 0.7168], ["O", 0.31, 0.9695, 0.6729], ["O", 0.8152, 0.6282, 0.9617], ["Ti", 0.9197, 0.3422, 0.8761], ["O", 0.7005, 0.4336, 0.8467], ["Ti", 0.5386, 0.6983, 0.7498], ["O", 0.8342, 0.7295, 0.6282], ["O", 0.5116, 0.341, 0.674], ["O", 0.6285, 0.6628, 0.6721], ["O", 0.9488, 0.5091, 0.628], ["Si", 0.688, 0.0872, 0.8393], ["O", 0.5493, 0.003, 0.8582], ["Si", 0.0736, 0.9328, 0.8701], ["O", 0.1155, 0.8047, 0.7235], ["Ti", 0.9434, 0.4794, 0.7624], ["O", 0.1535, 0.0842, 0.7952], ["O", 0.0829, 0.865, 0.9], ["O", 0.1575, 0.3282, 0.629], ["O", 0.3564, 0.5466, 0.7444], ["O", 0.1931, 0.6713, 0.8205], ["Si", 0.0654, 0.5129, 0.8168], ["O", 0.4693, 0.801, 0.6726], ["Si", 0.5045, 0.337, 0.6402], ["O", 0.7653, 0.1103, 0.6274], ["O", 0.7757, 0.7912, 0.8216], ["Si", 0.4874, 0.4529, 0.8159], ["O", 0.1461, 0.6519, 0.9227], ["O", 0.588, 0.0598, 0.7376], ["O", 0.6689, 0.8752, 0.9619], ["Ti", 0.1822, 0.0268, 0.6565], ["O", 0.5357, 0.5045, 0.9612], ["Ti", 0.6324, 0.9711, 0.6483], ["O", 0.2337, 0.202, 0.6685], ["O", 0.8333, 0.1509, 0.959], ["Si", 0.8236, 0.4304, 0.6495], ["Si", 0.0341, 0.8878, 0.7165], ["O", 0.8695, 0.7815, 0.7227], ["O", 0.9755, 0.4479, 0.9632], ["Ti", 0.7233, 0.3895, 0.8134], ["Ti", 0.8086, 0.9823, 0.8847], ["O", 0.4691, 0.1101, 0.9078], ["O", 0.8084, 0.9781, 0.6686], ["O", 0.6193, 0.8254, 0.7223], ["O", 0.2207, 0.8344, 0.9633], ["O", 0.5482, 0.5771, 0.8392], ["O", 0.3182, 0.4757, 0.672], ["O", 0.8707, 0.9932, 0.9216], ["O", 0.0849, 0.8189, 0.8484], ["O", 0.8442, 0.1975, 0.718], ["O", 0.6684, 0.8192, 0.8703], ["O", 0.4762, 0.9548, 0.6286], ["Ti", 0.7695, 0.5005, 0.8829], ["Ti", 0.1149, 0.7222, 0.892], ["O", 0.706, 0.7114, 0.767], ["O", 0.7595, 0.3215, 0.8876], ["O", 0.3707, 0.4644, 0.7968], ["O", 0.8, 0.5227, 0.6735], ["Ti", 0.4527, 0.6362, 0.656], ["Si", 0.7503, 0.0003, 0.9404], ["O", 0.6668, 0.0099, 0.9121], ["O", 0.0613, 0.5242, 0.734], ["O", 0.9458, 0.9623, 0.869]]}, "structure_after_r2scan": {"lattice_angstrom": [[9.567, 5.524, 0.0], [-9.567, 5.524, 0.0], [0.0, 0.0, 47.508]], "sites_fractional": [["Ga", 0.996, 0.5023, 0.5914], ["Ga", 0.1664, 0.8331, 0.5902], ["Ga", 0.01, 0.0017, 0.5918], ["Ga", 0.1667, 0.3342, 0.5911], ["Ga", 0.3349, 0.6662, 0.5902], ["Ga", 0.3365, 0.1683, 0.5893], ["Ga", 0.4982, 0.4991, 0.5889], ["Ga", 0.6657, 0.8315, 0.59], ["Ga", 0.4965, 0.998, 0.59], ["Ga", 0.6693, 0.3377, 0.5882], ["Ga", 0.835, 0.6744, 0.5918], ["Ga", 0.8301, 0.1628, 0.5915], ["N", 0.1661, 0.6647, 0.5777], ["N", 0.3329, 0.0004, 0.5765], ["N", 0.171, 0.1709, 0.5768], ["N", 0.3324, 0.4993, 0.5765], ["N", 0.5013, 0.8341, 0.5763], ["N", 0.5025, 0.3351, 0.5757], ["N", 0.6652, 0.6661, 0.5769], ["N", 0.8381, 0.9987, 0.5784], ["N", 0.6649, 0.1674, 0.5774], ["N", 0.8323, 0.5063, 0.5766], ["N", 0.0022, 0.8339, 0.5766], ["N", 0.9959, 0.333, 0.5786], ["Ga", 0.1665, 0.6663, 0.5364], ["Ga", 0.3332, 0.9999, 0.5358], ["Ga", 0.167, 0.1673, 0.5361], ["Ga", 0.3329, 0.4997, 0.5359], ["Ga", 0.5002, 0.8332, 0.5357], ["Ga", 0.5002, 0.3335, 0.5352], ["Ga", 0.667, 0.6667, 0.536], ["Ga", 0.8347, 0.9998, 0.5367], ["Ga", 0.6663, 0.1664, 0.536], ["Ga", 0.8337, 0.5019, 0.5359], ["Ga", 0.0002, 0.8334, 0.5361], ["Ga", 0.9994, 0.3335, 0.5369], ["N", 0.0, 0.5, 0.5224], ["N", 0.1667, 0.8333, 0.5224], ["N", 0.0, 0.0, 0.5224], ["N", 0.1667, 0.3333, 0.5224], ["N", 0.3333, 0.6667, 0.5224], ["N", 0.3333, 0.1667, 0.5224], ["N", 0.5, 0.5, 0.5224], ["N", 0.6667, 0.8333, 0.5224], ["N", 0.5, 0.0, 0.5224], ["N", 0.6667, 0.3333, 0.5224], ["N", 0.8333, 0.6667, 0.5224], ["N", 0.8333, 0.1667, 0.5224], ["Ga", 0.0, 0.5, 0.4812], ["Ga", 0.1667, 0.8333, 0.4812], ["Ga", 0.0, 0.0, 0.4812], ["Ga", 0.1667, 0.3333, 0.4812], ["Ga", 0.3333, 0.6667, 0.4812], ["Ga", 0.3333, 0.1667, 0.4812], ["Ga", 0.5, 0.5, 0.4812], ["Ga", 0.6667, 0.8333, 0.4812], ["Ga", 0.5, 0.0, 0.4812], ["Ga", 0.6667, 0.3333, 0.4812], ["Ga", 0.8333, 0.6667, 0.4812], ["Ga", 0.8333, 0.1667, 0.4812], ["N", 0.1667, 0.6667, 0.4678], ["N", 0.3333, 1.0, 0.4678], ["N", 0.1667, 0.1667, 0.4678], ["N", 0.3333, 0.5, 0.4678], ["N", 0.5, 0.8333, 0.4678], ["N", 0.5, 0.3333, 0.4678], ["N", 0.6667, 0.6667, 0.4678], ["N", 0.8333, 1.0, 0.4678], ["N", 0.6667, 0.1667, 0.4678], ["N", 0.8333, 0.5, 0.4678], ["N", 0.0, 0.8333, 0.4678], ["N", 1.0, 0.3333, 0.4678], ["Ga", 0.1667, 0.6667, 0.4266], ["Ga", 0.3333, 1.0, 0.4266], ["Ga", 0.1667, 0.1667, 0.4266], ["Ga", 0.3333, 0.5, 0.4266], ["Ga", 0.5, 0.8333, 0.4266], ["Ga", 0.5, 0.3333, 0.4266], ["Ga", 0.6667, 0.6667, 0.4266], ["Ga", 0.8333, 1.0, 0.4266], ["Ga", 0.6667, 0.1667, 0.4266], ["Ga", 0.8333, 0.5, 0.4266], ["Ga", 0.0, 0.8333, 0.4266], ["Ga", 1.0, 0.3333, 0.4266], ["N", 0.0, 0.5, 0.4131], ["N", 0.1667, 0.8333, 0.4131], ["N", 0.0, 0.0, 0.4131], ["N", 0.1667, 0.3333, 0.4131], ["N", 0.3333, 0.6667, 0.4131], ["N", 0.3333, 0.1667, 0.4131], ["N", 0.5, 0.5, 0.4131], ["N", 0.6667, 0.8333, 0.4131], ["N", 0.5, 0.0, 0.4131], ["N", 0.6667, 0.3333, 0.4131], ["N", 0.8333, 0.6667, 0.4131], ["N", 0.8333, 0.1667, 0.4131], ["Ga", 0.0, 0.5, 0.3719], ["Ga", 0.1667, 0.8333, 0.3719], ["Ga", 0.0, 0.0, 0.3719], ["Ga", 0.1667, 0.3333, 0.3719], ["Ga", 0.3333, 0.6667, 0.3719], ["Ga", 0.3333, 0.1667, 0.3719], ["Ga", 0.5, 0.5, 0.3719], ["Ga", 0.6667, 0.8333, 0.3719], ["Ga", 0.5, 0.0, 0.3719], ["Ga", 0.6667, 0.3333, 0.3719], ["Ga", 0.8333, 0.6667, 0.3719], ["Ga", 0.8333, 0.1667, 0.3719], ["N", 0.1667, 0.6667, 0.3584], ["N", 0.3333, 1.0, 0.3584], ["N", 0.1667, 0.1667, 0.3584], ["N", 0.3333, 0.5, 0.3584], ["N", 0.5, 0.8333, 0.3584], ["N", 0.5, 0.3333, 0.3584], ["N", 0.6667, 0.6667, 0.3584], ["N", 0.8333, 1.0, 0.3584], ["N", 0.6667, 0.1667, 0.3584], ["N", 0.8333, 0.5, 0.3584], ["N", 0.0, 0.8333, 0.3584], ["N", 1.0, 0.3333, 0.3584], ["H", 0.3333, 1.0, 0.337], ["H", 0.1667, 0.1667, 0.337], ["H", 0.3333, 0.5, 0.337], ["H", 0.5, 0.8333, 0.337], ["H", 0.6667, 0.6667, 0.337], ["H", 0.6667, 0.1667, 0.337], ["H", 0.8333, 0.5, 0.337], ["H", 0.0, 0.8333, 0.337], ["H", 1.0, 0.3333, 0.337], ["Ga", 0.9971, 0.4958, 0.0005], ["Ga", 0.1742, 0.8318, 0.9997], ["Ga", 0.001, 0.9992, 0.006], ["Ga", 0.1662, 0.3332, 0.9996], ["Ga", 0.3291, 0.6619, 0.0005], ["Ga", 0.3355, 0.1662, 0.0004], ["Ga", 0.5007, 0.5, 0.9992], ["Ga", 0.6626, 0.8332, 0.9988], ["Ga", 0.4984, 0.0011, 0.0006], ["Ga", 0.6663, 0.3339, 0.0007], ["Ga", 0.8298, 0.663, 0.9989], ["Ga", 0.8319, 0.165, 0.0001], ["N", 0.1619, 0.6614, 0.0144], ["N", 0.3332, 0.0004, 0.0147], ["N", 0.1681, 0.1666, 0.0134], ["N", 0.3337, 0.4968, 0.0132], ["N", 0.4969, 0.8328, 0.0131], ["N", 0.5, 0.3336, 0.0142], ["N", 0.6672, 0.6708, 0.0131], ["N", 0.8331, 0.999, 0.0133], ["N", 0.6695, 0.1684, 0.0137], ["N", 0.8325, 0.4993, 0.0139], ["N", 0.0017, 0.8307, 0.0116], ["N", 0.9982, 0.3285, 0.0141], ["Ga", 0.1659, 0.6656, 0.0548], ["Ga", 0.3337, 0.0003, 0.0549], ["Ga", 0.1688, 0.1687, 0.0551], ["Ga", 0.3339, 0.4997, 0.0543], ["Ga", 0.4993, 0.8333, 0.0543], ["Ga", 0.5003, 0.3339, 0.0547], ["Ga", 0.6664, 0.6672, 0.0541], ["Ga", 0.8315, 0.9999, 0.0551], ["Ga", 0.6671, 0.1674, 0.0547], ["Ga", 0.8333, 0.4996, 0.0546], ["Ga", 0.0002, 0.8307, 0.0546], ["Ga", 0.9998, 0.3329, 0.0547], ["N", 0.0, 0.5, 0.0681], ["N", 0.1667, 0.8333, 0.0681], ["N", 0.0, 0.0, 0.0681], ["N", 0.1667, 0.3333, 0.0681], ["N", 0.3333, 0.6667, 0.0681], ["N", 0.3333, 0.1667, 0.0681], ["N", 0.5, 0.5, 0.0681], ["N", 0.6667, 0.8333, 0.0681], ["N", 0.5, 0.0, 0.0681], ["N", 0.6667, 0.3333, 0.0681], ["N", 0.8333, 0.6667, 0.0681], ["N", 0.8333, 0.1667, 0.0681], ["Ga", 0.0, 0.5, 0.1093], ["Ga", 0.1667, 0.8333, 0.1093], ["Ga", 0.0, 0.0, 0.1093], ["Ga", 0.1667, 0.3333, 0.1093], ["Ga", 0.3333, 0.6667, 0.1093], ["Ga", 0.3333, 0.1667, 0.1093], ["Ga", 0.5, 0.5, 0.1093], ["Ga", 0.6667, 0.8333, 0.1093], ["Ga", 0.5, 0.0, 0.1093], ["Ga", 0.6667, 0.3333, 0.1093], ["Ga", 0.8333, 0.6667, 0.1093], ["Ga", 0.8333, 0.1667, 0.1093], ["N", 0.1667, 0.6667, 0.1228], ["N", 0.3333, 1.0, 0.1228], ["N", 0.1667, 0.1667, 0.1228], ["N", 0.3333, 0.5, 0.1228], ["N", 0.5, 0.8333, 0.1228], ["N", 0.5, 0.3333, 0.1228], ["N", 0.6667, 0.6667, 0.1228], ["N", 0.8333, 1.0, 0.1228], ["N", 0.6667, 0.1667, 0.1228], ["N", 0.8333, 0.5, 0.1228], ["N", 0.0, 0.8333, 0.1228], ["N", 1.0, 0.3333, 0.1228], ["Ga", 0.1667, 0.6667, 0.164], ["Ga", 0.3333, 1.0, 0.164], ["Ga", 0.1667, 0.1667, 0.164], ["Ga", 0.3333, 0.5, 0.164], ["Ga", 0.5, 0.8333, 0.164], ["Ga", 0.5, 0.3333, 0.164], ["Ga", 0.6667, 0.6667, 0.164], ["Ga", 0.8333, 1.0, 0.164], ["Ga", 0.6667, 0.1667, 0.164], ["Ga", 0.8333, 0.5, 0.164], ["Ga", 0.0, 0.8333, 0.164], ["Ga", 1.0, 0.3333, 0.164], ["N", 0.0, 0.5, 0.1775], ["N", 0.1667, 0.8333, 0.1775], ["N", 0.0, 0.0, 0.1775], ["N", 0.1667, 0.3333, 0.1775], ["N", 0.3333, 0.6667, 0.1775], ["N", 0.3333, 0.1667, 0.1775], ["N", 0.5, 0.5, 0.1775], ["N", 0.6667, 0.8333, 0.1775], ["N", 0.5, 0.0, 0.1775], ["N", 0.6667, 0.3333, 0.1775], ["N", 0.8333, 0.6667, 0.1775], ["N", 0.8333, 0.1667, 0.1775], ["Ga", 0.0, 0.5, 0.2187], ["Ga", 0.1667, 0.8333, 0.2187], ["Ga", 0.0, 0.0, 0.2187], ["Ga", 0.1667, 0.3333, 0.2187], ["Ga", 0.3333, 0.6667, 0.2187], ["Ga", 0.3333, 0.1667, 0.2187], ["Ga", 0.5, 0.5, 0.2187], ["Ga", 0.6667, 0.8333, 0.2187], ["Ga", 0.5, 0.0, 0.2187], ["Ga", 0.6667, 0.3333, 0.2187], ["Ga", 0.8333, 0.6667, 0.2187], ["Ga", 0.8333, 0.1667, 0.2187], ["N", 0.1667, 0.6667, 0.2321], ["N", 0.3333, 1.0, 0.2321], ["N", 0.1667, 0.1667, 0.2321], ["N", 0.3333, 0.5, 0.2321], ["N", 0.5, 0.8333, 0.2321], ["N", 0.5, 0.3333, 0.2321], ["N", 0.6667, 0.6667, 0.2321], ["N", 0.8333, 1.0, 0.2321], ["N", 0.6667, 0.1667, 0.2321], ["N", 0.8333, 0.5, 0.2321], ["N", 0.0, 0.8333, 0.2321], ["N", 1.0, 0.3333, 0.2321], ["H", 0.3333, 1.0, 0.2536], ["H", 0.1667, 0.1667, 0.2536], ["H", 0.3333, 0.5, 0.2536], ["H", 0.5, 0.8333, 0.2536], ["H", 0.6667, 0.6667, 0.2536], ["H", 0.6667, 0.1667, 0.2536], ["H", 0.8333, 0.5, 0.2536], ["H", 0.0, 0.8333, 0.2536], ["H", 1.0, 0.3333, 0.2536], ["Ti", 0.7761, 0.804, 0.6554], ["O", 0.6681, 0.3678, 0.6296], ["O", 0.3006, 0.6395, 0.9631], ["O", 0.3482, 0.6614, 0.6284], ["Ti", 0.244, 0.8403, 0.8391], ["O", 0.0983, 0.4732, 0.7872], ["O", 0.0872, 0.0232, 0.7397], ["O", 0.1314, 0.3082, 0.9618], ["O", 0.8089, 0.1395, 0.8622], ["O", 0.7711, 0.6666, 0.8711], ["O", 0.9511, 0.5574, 0.8813], ["Si", 0.1937, 0.3275, 0.6613], ["O", 0.0524, 0.9405, 0.6838], ["O", 0.997, 0.3241, 0.9062], ["Ti", 0.4896, 0.1709, 0.9448], ["O", 0.2817, 0.8233, 0.8764], ["Si", 0.062, 0.0927, 0.7674], ["O", 0.8327, 0.3166, 0.6656], ["Ti", 0.3071, 0.8377, 0.6533], ["O", 0.5271, 0.0576, 0.9637], ["O", 0.0728, 0.0191, 0.628], ["O", 0.7964, 0.3112, 0.7617], ["O", 0.0176, 0.4111, 0.8435], ["Si", 0.7828, 0.6667, 0.7433], ["O", 0.4014, 0.2982, 0.831], ["Si", 0.6636, 0.5019, 0.9491], ["O", 0.6368, 0.0612, 0.6815], ["O", 0.4917, 0.4722, 0.628], ["O", 0.8984, 0.0133, 0.776], ["O", 0.6606, 0.4834, 0.9156], ["Ti", 0.863, 0.1803, 0.6799], ["O", 0.0497, 0.2725, 0.6787], ["Si", 0.683, 0.7114, 0.8506], ["O", 0.5968, 0.4439, 0.7963], ["O", 0.3466, 0.1658, 0.962], ["Ti", 0.6538, 0.4505, 0.6977], ["O", 0.8671, 0.5942, 0.7554], ["O", 0.6375, 0.5585, 0.7269], ["O", 0.6827, 0.218, 0.8222], ["Ti", 0.266, 0.1227, 0.8247], ["O", 0.6417, 0.8142, 0.6296], ["O", 0.3633, 0.7993, 0.7249], ["O", 0.9133, 0.5106, 0.8052], ["Ti", 0.9975, 0.3234, 0.945], ["O", 0.1849, 0.6869, 0.6772], ["O", 0.1302, 0.2592, 0.7602], ["Ti", 0.7358, 0.8828, 0.7937], ["O", 0.6464, 0.3472, 0.9609], ["O", 0.3274, 0.9987, 0.819], ["O", 0.188, 0.8457, 0.6284], ["Ti", 0.1832, 0.7002, 0.7139], ["O", 0.551, 0.7961, 0.7787], ["Si", 0.2702, 0.7432, 0.9447], ["O", 0.4006, 0.8333, 0.924], ["O", 0.6982, 0.9929, 0.8165], ["Ti", 0.4777, 0.9633, 0.8965], ["O", 0.39, 0.1909, 0.6273], ["Ti", 0.2381, 0.4383, 0.7702], ["Ti", 0.5347, 0.9231, 0.7107], ["Si", 0.7226, 0.2208, 0.7325], ["O", 0.1966, 0.0799, 0.8604], ["O", 0.6798, 0.3252, 0.7165], ["O", 0.3177, 0.979, 0.6725], ["O", 0.8082, 0.6285, 0.9613], ["Ti", 0.9066, 0.3397, 0.8765], ["O", 0.6978, 0.4397, 0.8463], ["Ti", 0.5451, 0.6977, 0.749], ["O", 0.835, 0.7323, 0.6283], ["O", 0.5148, 0.3461, 0.6739], ["O", 0.6263, 0.6641, 0.6721], ["O", 0.9501, 0.5173, 0.6279], ["Si", 0.6744, 0.0864, 0.8389], ["O", 0.5362, 0.0004, 0.8583], ["Si", 0.062, 0.9355, 0.8704], ["O", 0.1218, 0.8167, 0.7242], ["Ti", 0.9464, 0.4864, 0.7622], ["O", 0.15, 0.0916, 0.7953], ["O", 0.0683, 0.8696, 0.9008], ["O", 0.1626, 0.3365, 0.6287], ["O", 0.3595, 0.5496, 0.7447], ["O", 0.1822, 0.6718, 0.8232], ["Si", 0.0555, 0.5144, 0.8175], ["O", 0.4719, 0.8072, 0.6725], ["Si", 0.5061, 0.3414, 0.6402], ["O", 0.7721, 0.1163, 0.6282], ["O", 0.7661, 0.7909, 0.8223], ["Si", 0.4794, 0.4513, 0.8163], ["O", 0.1383, 0.6563, 0.9232], ["O", 0.5893, 0.0677, 0.737], ["O", 0.6665, 0.8756, 0.9617], ["Ti", 0.189, 0.0365, 0.6562], ["O", 0.5291, 0.5046, 0.9615], ["Ti", 0.6347, 0.9753, 0.6482], ["O", 0.2404, 0.212, 0.668], ["O", 0.8316, 0.1502, 0.959], ["Si", 0.8246, 0.4379, 0.6494], ["Si", 0.0396, 0.8988, 0.7166], ["O", 0.8744, 0.7877, 0.721], ["O", 0.9712, 0.4477, 0.963], ["Ti", 0.7159, 0.392, 0.8129], ["Ti", 0.7966, 0.982, 0.884], ["O", 0.4529, 0.101, 0.9084], ["O", 0.8081, 0.979, 0.669], ["O", 0.6211, 0.8302, 0.7223], ["O", 0.2279, 0.8385, 0.9635], ["O", 0.538, 0.5752, 0.8397], ["O", 0.3186, 0.4815, 0.6725], ["O", 0.8618, 0.9898, 0.9206], ["O", 0.0722, 0.8181, 0.8496], ["O", 0.8455, 0.2054, 0.7173], ["O", 0.6548, 0.8183, 0.8705], ["O", 0.4805, 0.9592, 0.6283], ["Ti", 0.7587, 0.5007, 0.8829], ["Ti", 0.0999, 0.7256, 0.8932], ["O", 0.7192, 0.7252, 0.7668], ["O", 0.7465, 0.32, 0.8878], ["O", 0.3592, 0.4591, 0.7978], ["O", 0.8008, 0.5303, 0.6735], ["Ti", 0.4524, 0.6403, 0.6562], ["Si", 0.7453, 0.0005, 0.9399], ["O", 0.6616, 0.0157, 0.9124], ["O", 0.0676, 0.5319, 0.7343], ["O", 0.9338, 0.9635, 0.8676]]}, "definitions": "The barrier for holes is the channel's valence edge less the insulator's, and that for electrons is the insulator's conduction edge less the channel's. By our own rule, the glass's valence edge passes over one filled level for every 20 anions, which in oxides usually puts it 0.2 to 0.7 eV under the highest, and with nitrogen can put it further. Its conduction edge passes over up to as many empty levels that are spread over fewer than ten atoms.", "run_times": ["r²SCAN and HSE06 on the channel's crystal (4 atoms): 11 s on 16 vCPUs (Intel Xeon).", "melt, quench and vibrations of the glass with PET-MAD, 6 runs (105 atoms): 3,016 to 3,149 s each on 4 vCPUs (AMD EPYC).", "r²SCAN relaxation of the glass in the DFT code, 6 runs (105 atoms): 225 to 812 s each on 16 vCPUs (AMD EPYC, Intel Xeon).", "levels of the glass in the DFT code, once with HSE06 and twice with dielectric-dependent PBE0, 6 runs (105 atoms): 251 to 456 s each on 16 vCPUs (AMD EPYC, Intel Xeon).", "melt and quench of the insulator on the channel with PET-MAD, 10 runs (291 atoms): 1,363 to 3,841 s each on 16 vCPUs (AMD EPYC).", "r²SCAN relaxation of the stack in the DFT code, 10 runs (381 atoms): 324 to 1,009 s each on 16 vCPUs (AMD EPYC, Intel Xeon)."]}